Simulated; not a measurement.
{"property": "migration barrier of a dopant or an impurity", "host": "Pt", "host_structure": "fcc", "guest": "Si", "defect": "Si on a site of Pt, paired with a vacancy of Pt", "definition": "The highest point of the lowest path that was found on which the guest can travel without end in at least one direction, counted from the defect's lowest form (a form is a relaxed local minimum). As for diffusion in equilibrium, the path needn't pass through that form, though a guest that starts there has to get out of it first. Only paths on which the vacancy stays within 4.0 Å of the guest's site count, so the path has any way that the vacancy needs round the guest as well as their exchange. It leaves out the energy to form the vacancy.", "method": "Plane-wave PAW DFT in our DFT code, on the host's r²SCAN lattice, with the supercell fixed and all atoms free. Forms were relaxed from many starts and joined by climbing-image elastic bands, in r²SCAN at 420 eV, in 108 sites with 2×2×2 k-points. In all it took 10 relaxations and 20 bands in r²SCAN. r²SCAN's barrier is from single points on the deciding structures, at 520 eV with 4×4×4 k-points. It has no spin polarisation. There is no zero-point, thermal, spin–orbit or added dispersion term.", "known_errors": "r²SCAN missed 10 measured activation energies of solutes in Cu and Al by 0.23 eV on average (at worst 0.56 too low). No other host was checked. The search can miss a lower form or path. A second one, with other random starts and twice the effort, moved 3 of 97 barriers by over 0.1 eV. VASP, on the same structures, came within 0.02 eV of 18 r²SCAN barriers of closed-shell defects in hosts with a gap, on average, and 0.11 at worst.", "doubts": ["Some of these results are doubtful; see the notes after them."], "migration_barrier_eV": {"r2SCAN": 0.33}, "r2SCAN_barrier_is_for_travel": "in all three dimensions", "diffusion_by_thermal_vacancies": {"about": "The activation energy is the formation energy, less the binding (positive if they attract), plus the migration barrier, all in r²SCAN.", "r2SCAN_vacancy_formation_eV": 0.58, "r2SCAN_binding_of_the_lowest_pair_eV": 0.22, "r2SCAN_activation_energy_eV": 0.69}, "directions": {"about": "These are r²SCAN's as relaxed, and those by extent count from form A. Directions and planes are in the conventional cell, and stand for their equivalents, which together may span more dimensions than one path does. All but the lowest had a lighter search, and so are upper bounds.", "r2SCAN_barriers_by_extent_of_travel_eV": {"in all three dimensions": 0.4}}, "path": {"about": "Structures and energies here are r²SCAN's as relaxed, before the final single points, and energies count from form A. A letter stands for all of a form's copies by symmetry, and a hop may be taken either way. Up to five of the lowest forms are listed, with those on the path. Other atoms than those named may lie well off their sites.", "forms": {"A": {"r2SCAN_energy_eV": 0.0, "is": "Si on a site of Pt, with a site of Pt empty 2.8 Å from its own. Nearest to the guest are 4 Pt at 2.52 Å and 7 Pt at 2.80 to 2.98 Å."}, "B": {"r2SCAN_energy_eV": -0.03, "is": "Si between the sites, which leaves two sites empty, 2.8 Å apart. Nearest to the guest are 4 Pt at 2.31 to 2.32 Å."}, "C": {"r2SCAN_energy_eV": 0.19, "is": "Si 0.3 Å from a site of Pt, with a site of Pt empty 3.9 Å from its own. Nearest to the guest are 8 Pt at 2.57 to 2.66 Å and at least 4 Pt at 2.99 Å."}}, "hops": [{"hop": 1, "between": ["A", "B"], "largest_moves": "Pt by 2.6 Å and Si by 1.3 Å", "r2SCAN_energies_along_it_eV": [0.0, 0.16, 0.4, 0.24, 0.04, 0.01, -0.03], "is_the_highest": true}], "a_sequence_of_hops_that_repeats": [1, 1], "at_the_highest_saddle": "Nearest to the guest are 8 Pt at 2.28 to 2.70 Å."}, "r2SCAN_as_relaxed_by_sites_in_the_supercell_eV": {"108": 0.43}, "structures": {"about": "The cells are the host's r²SCAN ones. The atoms are those within 4.5 Å of the guest, in Å from it, as r²SCAN relaxed them. The saddle needn't lie beside the lowest form.", "space_group": "Fm-3m (225)", "conventional_cell_ang": [[3.94, 0.0, 0.0], [0.0, 3.94, 0.0], [0.0, 0.0, 3.94]], "supercell_ang": [[0.0, 0.0, 11.82], [11.82, 0.0, 0.0], [0.0, 11.82, 0.0]], "lowest_form": ["Si 0.00 0.00 0.00", "Pt -0.13 1.74 1.81", "Pt 1.75 -0.13 -1.81", "Pt -0.13 1.75 -1.81", "Pt 1.75 -0.14 1.81", "Pt -2.16 1.79 0.00", "Pt 1.79 -2.16 0.00", "Pt -2.09 -0.16 -1.91", "Pt -2.09 -0.16 1.91", "Pt -0.16 -2.10 1.91", "Pt -0.16 -2.10 -1.91", "Pt -2.11 -2.11 0.00", "Pt -0.14 3.75 0.00", "Pt 3.75 -0.14 0.00", "Pt -0.16 -0.16 -3.91", "Pt -0.16 -0.16 3.91", "Pt -4.13 -0.18 0.00", "Pt -0.18 -4.14 0.00"], "highest_saddle": ["Si 0.00 0.00 0.00", "Pt 0.72 2.04 0.72", "Pt -1.91 -1.47 0.08", "Pt 0.08 -1.47 -1.91", "Pt 2.02 -1.47 0.09", "Pt 0.09 -1.47 2.02", "Pt -1.84 0.54 -1.84", "Pt 1.96 0.57 -1.77", "Pt -1.77 0.57 1.96", "Pt 2.10 0.41 2.10", "Pt 0.07 2.51 -1.90", "Pt -1.90 2.51 0.07", "Pt 0.06 -3.49 0.06", "Pt -3.87 0.51 0.07", "Pt 0.07 0.51 -3.87", "Pt 3.97 0.51 0.09", "Pt 0.09 0.51 3.97", "Pt -1.92 -3.45 -1.92", "Pt 2.04 -3.45 -1.91", "Pt -1.91 -3.45 2.04", "Pt 0.03 4.49 0.03"]}, "notes_on_the_results": {"doubts": ["The final single points moved r²SCAN's barrier by -0.10 eV, so it depends on the k-points, or on which electronic state a run finds."]}, "warnings_in_any_run_including_those_set_aside": {"cutoff_below_recommended": "The cutoff of 420 eV is below the recommended 500 eV.", "neb_end_point": "The last end point is at least 0.020 eV higher than another geometry on the same side of the energy maximum, so the barrier from this end point is underestimated."}, "run_times": ["a stretch of the search, which is many r²SCAN relaxations and elastic bands, in our DFT code, 4 runs (107 atoms): 2,360 to 7,134 s each on 16 vCPUs (AMD EPYC).", "r²SCAN single point, at the higher cutoff and on the finer mesh, in our DFT code, 4 runs (107 atoms): 537 to 776 s each on 16 vCPUs (AMD EPYC).", "r²SCAN relaxation and single point of a cell without the pair, in our DFT code, 3 runs (107 to 108 atoms): 673 to 891 s each on 16 vCPUs (AMD EPYC)."]}